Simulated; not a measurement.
{"formula": "BiAsO4", "space_group": "I4_1/amd", "property": "effective masses", "method": {"name": "r²SCAN without spin–orbit coupling or phonons, as the bare bands' conductivity masses, averaged over each edge's carriers at 300 K", "program": "The DFT code and BoltzTraP2 26.3.1", "known_error": "Without spin–orbit coupling, masses in compounds of Tl, Pb, Bi, Po or At can be far off, and in our tests on two lead chalcogenides were about four times the measured ones or more."}, "notes": ["A carrier's mass is the harmonic mean over directions.", "The distance to the next band is the least at one k-point, among the states within 0.1 eV of the edge.", "Spin–orbit coupling on its heavy atoms can change the masses markedly.", "Coordinates of k are in the reciprocal axes of the conventional cell.", "The remaining notes are on the crystal's structure and ground state.", "With spin–orbit coupling a gap in r²SCAN is usually too narrow, so it needn't be nearer the real one than the gap without."], "values": {"electron_mass_mₑ": 1.3, "electron_masses_by_direction_mₑ": {"in the ab plane": 1.1, "along c": 2.2}, "electron_density_of_states_mass_mₑ": 4.2, "effective_density_of_conduction_states_at_300_K_per_cm3": 2.1e+20, "conduction_bottom_at": "near k = (0.44, 0.44, 0.48)", "distance_to_the_next_conduction_band_eV": 0.0, "hole_mass_mₑ": 0.95, "hole_masses_by_direction_mₑ": {"in the ab plane": 0.67, "along c": 5.5}, "hole_density_of_states_mass_mₑ": 3.4, "effective_density_of_valence_states_at_300_K_per_cm3": 1.6e+20, "valence_top_at": "near k = (0.43, 0.43, 0)", "distance_to_the_next_valence_band_eV": 0.0}, "structure": {"origin_choice": 2, "cell": {"a": 7.276, "c": 6.454}, "sites": [["Bi", "4a", 0, 0.75, 0.125], ["As", "4b", 0, 0.25, 0.375], ["O", "16h", 0, 0.0721, 0.2056]], "relaxed_in": "r²SCAN", "starting_structure": "a calculated one from the Alexandria database"}, "ground_state": {"method": "r²SCAN", "program": "dft", "energy_above_hull_meV_per_atom": 17, "magnetic_order": "none"}, "notes_on_the_results": {"notes": ["The remaining notes are on the crystal's structure and ground state.", "The crystal lies 17 meV per atom above another structure of this formula, a measured one (COD 9011234) in space group P2_1/c.", "Without spin–orbit coupling, a wide gap in r²SCAN of an oxide of Bi is typically within about 10% of the measured edge of absorption."]}, "run_times": {"this_property": ["r²SCAN single point with band energies, 2 runs (12 atoms, 4×4×4 k-mesh): 6 s (bands at 2 k-points) and 10 s (bands at 40 k-points) on 4 vCPUs (AMD EPYC).", "r²SCAN single point with band energies, 5 runs (12 atoms, 4×4×4 k-mesh): from 8 s (bands at 260 k-points) to 15 s (bands at 320 k-points) on 16 vCPUs (AMD EPYC), summing to 58 s.", "BoltzTraP2, band interpolation and Boltzmann transport (12 atoms, 4 bands, 710 irreducible k-points): 27 s on 4 vCPUs (AMD EPYC).", "Together these used 18 vCPU-minutes."]}}